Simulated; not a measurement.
{"formula": "InHfRuO6", "space_group": "P4_2nm", "property": "relaxed structure and formation energy", "method": {"name": "r²SCAN", "program": "dft", "known_error": "On oxides and halides in our tests, it missed measured formation enthalpies by 0.07 eV per atom and volumes by 1% on average. Its competing phases and elements may have used any of our builds. Put on one zero, their energies agreed within 0.13 meV per atom in nine of ten, but about one magnetic run in fifty ended in another state."}, "notes": ["A learned potential took the relaxation's first steps, and DFT finished it. No distortion of lower symmetry was looked for, except any that an order of spins or orbitals brings, so the crystal may be unstable against one.", "The values with spin–orbit coupling rest on a further run, with no atom moved and the spins started along c. All the others leave it out.", "The hull is built from a list of measured and predicted phases of these elements, in the same method. Most of those were relaxed by a learned potential and then loosely by DFT, which in a few left the potential's cell as it was.", "In our tests the cohesive energies of 22 transition metals missed by 0.4 eV per atom on average, and a compound carries its elements' errors in proportion.", "A label such as O1 counts that element's sites, in the structure's order.", "Our list of phases has no other structure of this formula, so none was compared.", "Its gap is called direct or indirect in the zone of the magnetic cell, which is twice as large as the crystal's primitive cell and folds its bands.", "The magnetic orders were compared without spin–orbit coupling, which is strong on Ru, and can change which is lowest.", "r²SCAN can choose the wrong magnetic order, or give one to a crystal that really has none."], "caution": "Some of these results are doubtful; see the notes after them.", "structure": {"cell": {"a": 4.781, "c": 9.498}, "sites": [["In", "2a", 0, 0, 0], ["Hf", "2a", 0, 0, 0.3314], ["Ru", "2a", 0, 0, 0.6657], ["O", "4c", 0.1851, 0.1851, 0.5073], ["O", "4c", 0.1933, 0.1933, 0.8178], ["O", "4c", 0.2111, 0.2111, 0.1726]], "relaxed_in": "r²SCAN", "before_relaxation": {"source": "a calculated one from the Alexandria database", "space_group": "P4_2nm", "cell": {"a": 4.832, "c": 9.595}, "sites": [["In", "2a", 0, 0, 0], ["Hf", "2a", 0, 0, 0.3314], ["Ru", "2a", 0, 0, 0.6657], ["O", "4c", 0.1845, 0.1845, 0.5056], ["O", "4c", 0.1947, 0.1947, 0.8181], ["O", "4c", 0.2104, 0.2104, 0.1741]]}}, "values": {"formation_energy_eV_per_atom": -2.141, "energy_above_hull_meV_per_atom": 42, "cohesive_energy_eV_per_atom": 5.71, "band_gap_eV": 0.83, "gap_is_direct": false, "least_direct_gap_eV": 0.89, "density_g_per_cm3": 7.5, "volume_Å3_per_atom": 12.06, "magnetic_order": "antiferromagnetic", "kind_of_order_is_decided_in_this_method": true, "net_moment_μB_per_formula_unit": 0.0, "formation_energy_with_spin_orbit_eV_per_atom": -2.139, "band_gap_with_spin_orbit_eV": 0.82, "dimensions_of_bonding": 3, "is_polar": true, "nearest_neighbours_Å": {"Ru–O": 1.95, "Hf–O": 2.08, "In–O": 2.13}, "neighbours": {"In": "6 O (2 at 2.13 and 4 at 2.17 Å) [InO₆ octahedron, angles 74 to 102°]", "Hf": "6 O (4 at 2.08 and 2 at 2.09 Å) [HfO₆ octahedron, angles 74 to 100°]", "Ru": "6 O (4 at 1.95 and 2 at 1.96 Å) [RuO₆ octahedron, angles 80 to 98°]", "O1": "1 Ru at 1.96 Å, 1 Hf at 2.09 Å and 1 In at 2.13 Å", "O2": "1 Ru at 1.95 Å, 1 Hf at 2.08 Å and 1 In at 2.17 Å", "O3": "1 Ru at 1.95 Å, 1 Hf at 2.08 Å and 1 In at 2.17 Å"}, "shortest_distances_of_other_pairs_Å": {"In–Hf": 3.15, "Hf–Ru": 3.18, "In–Ru": 3.18}, "lowest_mixture_of_other_formulas": [{"formula": "Ru2O5", "space_group": "C2/c", "share_of_atoms": 0.389, "formation_energy_eV_per_atom": -1.031, "structure_is_from": "Alexandria"}, {"formula": "HfO2", "space_group": "P2_1/c", "share_of_atoms": 0.333, "formation_energy_eV_per_atom": -3.802, "structure_is_from": "the Materials Project"}, {"formula": "In2O3", "space_group": "Ia-3", "share_of_atoms": 0.278, "formation_energy_eV_per_atom": -1.851, "structure_is_from": "the Materials Project"}], "energy_above_that_mixture_meV_per_atom": 42}, "notes_on_the_results": {"notes": ["Through its 6 O, In shares edges with 1 Hf and 1 Ru, and corners with 4 Hf and 4 Ru. Through its 6 O, Hf shares edges with 1 In and 1 Ru, and corners with 4 In and 4 Ru. Through its 6 O, Ru shares edges with 1 In and 1 Hf, and corners with 4 In and 4 Hf.", "The formation energy is relative to tetragonal In, hcp Hf, hcp Ru and O₂ molecules.", "Without a U, the gap in r²SCAN of a compound with moments on an open d shell can be several times too narrow."]}, "run_times": {"relaxation_and_ground_state": ["The learned potential PET-MAD, first guess at the structure, which DFT may not use (18 atoms): 14 s on 4 vCPUs (AMD EPYC).", "r²SCAN single point, 7 runs: from 13 s (18 atoms, 64 k-points, light settings) to 35 s (18 atoms, 192 k-points, spin-polarised) on 4 vCPUs (AMD EPYC), summing to 3.1 min.", "r²SCAN single point, 6 runs (spin-polarised): from 15 s (36 atoms, 32 k-points, light settings) to 43 s (36 atoms, 100 k-points) on 16 vCPUs (AMD EPYC), summing to 2.5 min.", "r²SCAN relaxation, 3 runs (spin-polarised): from 23 s (36 atoms, 75 k-points, 5 steps) to 59 s (36 atoms, 75 k-points, 6 steps) on 16 vCPUs, summing to 1.8 min.", "r²SCAN single point with band energies, 3 runs (36 atoms, spin-polarised): from 22 s (32 k-points, bands at 11 k-points) to 54 s (100 k-points, bands at 35 k-points) on 16 vCPUs (AMD EPYC), summing to 1.9 min.", "r²SCAN+SOC single point with band energies (36 atoms, 32 k-points, bands at 11 k-points): 45 s on 16 vCPUs (AMD EPYC).", "Together these used 2.1 vCPU-hours."]}}